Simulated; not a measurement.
{"formula": "TiO2", "space_group": "P4_2/mnm", "property": "the gap in a hybrid made for molecules, with unscreened exchange at long range", "method": {"name": "a long-range corrected hybrid, starting from the crystal as relaxed in r²SCAN", "program": "dft", "settings": {"hybrid": "CAM-B3LYP"}, "run_in": "CAM-B3LYP", "as_run": ["The DFT code calculated the crystal as relaxed in r²SCAN, with no atom moved, in CAM-B3LYP, which has 19% exact exchange at short range and 65% at long range, with parameters fitted to molecules."], "in_general": "CAM-B3LYP (Yanai et al., 2004) and LC-ωPBE (Vydrov and Scuseria, 2006) lack a crystal's screening. Spin–orbit coupling and zero-point motion are left out. Allowing for those, in our tests CAM-B3LYP's gaps were 1 to 3 eV too wide in semiconductors and main-group oxides, and LC-ωPBE's 4 to 5, reaching 5 and 7 with partly filled d shells. CAM-B3LYP was within about 1 eV in alkali halides and alkaline-earth fluorides. The DFT code gives the levels and the moments. Our own scripts find the band edges, taking levels between the k-mesh's points from a like hybrid of shorter range."}, "notes": ["The DFT code calculated the crystal as relaxed in r²SCAN, with no atom moved, in CAM-B3LYP, which has 19% exact exchange at short range and 65% at long range, with parameters fitted to molecules."], "values": {"band_gap_by_CAM-B3LYP_in_eV": 6.5}, "structure": {"cell": {"a": 4.597, "c": 2.953}, "sites": [["Ti", "2a", 0, 0, 0], ["O", "4f", 0.3046, 0.3046, 0]], "relaxed_in": "r²SCAN", "starting_structure": "a measured one from the Crystallography Open Database"}, "notes_on_the_results": {"notes": ["Band gap (CAM-B3LYP): 6.50 eV, direct, at Γ. r²SCAN's own gap is 2.22 eV, and direct."]}, "run_times": {"this_calculation": ["CAM-B3LYP single point (6 atoms, 200 k-points): 7 s on 16 vCPUs (Intel Xeon).", "The DFT code, double-range-separated hybrid single point with band energies (6 atoms, 200 k-points, bands at 3 k-points): 11 s on 16 vCPUs (Intel Xeon).", "Together these used 4.8 vCPU-minutes."]}}